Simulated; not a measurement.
{"formula": "SrSiO3", "space_group": "Pm-3m", "property": "Bader charges", "method": {"name": "r²SCAN, with Bader's analysis of the density", "program": "our DFT code", "known_error": "In our tests on over 100 crystals, our DFT code's and VASP's mean charges of an element differed by 0.01 e in the median, and by about 0.3 e at most, in perchlorates, where our DFT code's match a calculation with all the electrons."}, "notes": ["A Bader charge is not an oxidation state: in a salt it's usually smaller, and in an alloy it also counts how the atoms share the space.", "Our own script averages the atoms' charges, and gives any maximum of the density on a bond between two like atoms of a non-metal or metalloid to those atoms.", "The remaining notes are on the crystal's structure and ground state.", "The gap in r²SCAN is typically 20 to 30% too narrow, by our tests."], "caution": "The crystal's structure or ground state is in some doubt; see the notes after the results.", "values": {"mean_charges_e": {"Sr": 1.6, "Si": 3.32, "O": -1.64}, "mean_basin_volumes_Å3": {"Sr": 13.2, "Si": 2.7, "O": 11.0}}, "structure": {"cell": {"a": 3.658}, "sites": [["Sr", "1a", 0, 0, 0], ["Si", "1b", 0.5, 0.5, 0.5], ["O", "3c", 0, 0.5, 0.5]], "relaxed_in": "r²SCAN", "starting_structure": "a guess, made by putting other elements into a known structure and scaling its cell"}, "ground_state": {"method": "r²SCAN", "program": "our DFT code", "energy_above_hull_meV_per_atom": 278, "magnetic_order": "none"}, "notes_on_the_results": {"notes": ["The remaining notes are on the crystal's structure and ground state.", "The crystal's relaxation began in space group Pnma with 20 atoms in the primitive cell, and ended within 0.03 Å of the higher symmetry of space group Pm-3m.", "The crystal lies 278 meV per atom above another structure of this formula, a measured one (COD 2006166) in space group C2/c."]}, "run_times": {"this_property": ["Our DFT code, r²SCAN single point with Bader charges (5 atoms, 686 k-points): 6 s on 4 vCPUs (AMD EPYC)."]}}